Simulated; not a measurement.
{"material": "Hf0.5Zr0.5O2 with Ti on 6.25% of the cation sites, as a (001) film at +2% biaxial strain", "series": ["Hf0.5Zr0.5O2 with 2 X on cation sites, in a cell of 32 formula units, as a (001) film at +2% strain: the element X changes", "Hf0.5Zr0.5O2 with 2 Ti on cation sites, in a cell of 32 formula units, as a (001) film: the strain changes", "Fluorite oxides with 2 Ti on cation sites, in a cell of 32 formula units, as a (001) film at +2% strain: the host changes", "Hf0.5Zr0.5O2 with n Ti on cation sites, in a cell of 32 formula units, as a (001) film at +2% strain: the number n changes"], "method": "Plane-wave PAW DFT in our DFT code, with static nuclei, in a neutral periodic cell of 32 formula units, Hf15Zr15Ti2O64. Structures were searched with the learned potential PET-MAD, which also proposed the steps, and relaxed on r²SCAN+rVV10's forces at the k-point (¼, ¼, ¼). Values in r²SCAN, PBEsol and LDA are each relaxed again in that functional, on its own lattice, and HSE06's are single points on the r²SCAN+rVV10 structures. Energies, gaps and charges are taken on four k-points that include Γ, after a search for lower electronic states, which also tries spin in the main method, and in the others if the gap is narrow. A gap is between the last filled and the first empty level there, a defect's included. The smooth cutoff is centred at 570 eV, or 510 eV in HSE06. The film is a bulk cell with no surfaces, whose plane is held at this strain from the same composition's stress-free polar phase (positive is tensile). It can stretch and shear out of that plane. The polar phase's long axis is a, its polar and spacer layers alternate along b, and its polar axis is c. Space groups are those of the pure oxides. The starting state was tested for a plateau by relaxing its atoms further, towards 0.001 eV/Å, and then its cell if they moved, and any fall of over 0.5 meV per formula unit was kept. The reversed states and any minimum on a route weren't tested so. The cations are in one fixed quasi-random arrangement. Coordinations are Hoppe's effective ones, with their weighted bond lengths. The dopants' and vacancies' sites aren't searched again in the reversed state, so it can differ in energy. Uniform reversal is a climbing elastic band on which the rows of anions along c are held in step, as is the ions' net shift along a and b. The atoms are otherwise free. A barrier is its top over the starting state. That top wasn't tested for a second unstable direction, so a lower way may lie beside it. The polarisation is half the charge that a reversal moves along c, by Berry phases. Those phases, and the images' and the reversed state's energies, are at (¼, ¼, ¼). The steepest slope is the field along c at which the band's own path would run downhill throughout. Nothing is relaxed in a field, so it only estimates the intrinsic coercive field. Real films switch by nuclei and moving walls, at lower fields. The free path holds no atoms, and its barrier depends on the cell's size. It was searched with PET-MAD, on which its way between the saddles rests. The other methods have only the saddle that is highest in the main one.", "known_errors": ["The checks against measurements give mean differences, for r²SCAN+rVV10 unless another method is named. Our marks were set beforehand. A value's is in brackets, and changes between compositions or stresses have to be within 50% of their size, with 80% going the right way.", "The polarisation by the tetragonal route, against spontaneous ones inferred from Y-doped HfO2 films: 12% off on 3 values (mark 20%). This met our marks.", "That polarisation, against √3 times the remanent one of (111) HfO2 films with Ce, Y or Zr: 2.1 times as large on 5 values (mark 20%); the changes are 46% off; 2 of 2 go the right way. This missed our marks. A remanent value counts only the part of a film that is polar and switches.", "The steepest slope of a uniform reversal's energy against its polarisation, on the route where it's least, against the coercive fields along c of (111) HfO2 films with Ce, Y or Zr: 7.7 times as large on 5 values (mark 50%). This missed our marks. Films switch by nuclei and moving walls.", "Barriers have no measured values. Other dopants weren't checked, nor the effects of vacancies or strain.", "VASP's r²SCAN+rVV10 differs by 4% on 22 barriers (of 74 meV per formula unit on average).", "In undoped crystals, on 24 barriers (of 106 meV per formula unit on average), the differences from the RPA are 5% for r²SCAN+rVV10, 7% for r²SCAN, 5% for PBEsol, 9% for LDA and 12% for HSE06.", "The free path is searched twice, the second time harder, and the lower sound one is kept. ", "Our DFT code warns that the Berry phases' mesh is coarse, but 2×2×4 k-points changed 15 polarisations by 0.3% at most.", "Another quasi-random arrangement of the dopants changed 48 uniform barriers by 11% on average, and 37 meV per formula unit at most."], "doubts": ["Some of these results are doubtful; see the notes after them."], "starting_state": {"r²SCAN+rVV10": {"a_b_c_A": [5.348, 5.119, 5.002], "angles_deg": [90.3, 90.0, 90.0], "volume_per_cation_site_A3": 34.23, "by_element": {"Ti": {"coordination": 5.4, "bond_A": 1.981, "bader_charge_e": 2.35}, "Hf": {"coordination": 6.5, "bond_A": 2.134, "bader_charge_e": 2.73}, "Zr": {"coordination": 6.5, "bond_A": 2.151, "bader_charge_e": 2.69}, "O": {"coordination": 3.2, "bond_A": 2.13, "bader_charge_e": -1.35}}, "mean_anion_shifts_from_fluorite_A": {"tetragonal_along_a": 0.392, "polar_along_c": 0.244, "antipolar_along_c": 0.263}, "mean_stress_in_the_plane_GPa": 7.3}, "gap_eV": {"r²SCAN+rVV10": 3.46, "HSE06": 4.73}}, "uniform_reversal": {"by the tetragonal structure": {"motion": "The threefold oxygens go back through their fluorite sites, and the same layers end polar.", "barrier_meV_per_formula_unit": null, "polarisation_uC_per_cm2": {"r²SCAN+rVV10": 43.0, "r²SCAN": 39.2, "PBEsol": 44.1, "LDA": 48.9}, "reversed_state's_energy_meV_per_formula_unit": {"r²SCAN+rVV10": 3.0, "r²SCAN": 3.3, "PBEsol": 2.6, "LDA": 2.4}, "no_field": "The r²SCAN+rVV10 band left this route.", "r²SCAN+rVV10": {"tetragonal_minimum": "none, so the band may pass by other structures", "note": "A structure on the way lies below both polar states, so they're only metastable against it.", "anions'_mean_travel_against_the_cations_A": 0.491, "effective_charge_of_an_anion_over_that_travel_e": -1.87, "images": {"charge_switched_uC_per_cm2": [0.0, 5.8, 13.6, 24.5, 35.1, 44.2, 43.4, 42.7, 41.8, 41.4, 41.6, 41.7, 40.7, 49.7, 60.5, 70.9, 74.3, 81.2, 86.1], "energy_meV_per_formula_unit": [0.0, 6.8, 5.6, 4.5, -20.2, -26.8, 9.6, 26.9, 31.4, 27.1, 12.2, -15.0, -41.6, -23.9, 4.5, 3.2, 7.3, 10.1, 3.0], "largest_force_left_eV_per_A": 0.08}}, "top": {"r²SCAN+rVV10": {"a_b_c_A": [5.348, 5.119, 5.031], "angles_deg": [90.3, 85.2, 90.0], "volume_per_cation_site_A3": 34.31, "by_element": {"Ti": {"coordination": 4.2, "bond_A": 1.888, "bader_charge_e": 2.33}, "Hf": {"coordination": 6.1, "bond_A": 2.118, "bader_charge_e": 2.73}, "Zr": {"coordination": 6.1, "bond_A": 2.13, "bader_charge_e": 2.69}, "O": {"coordination": 3.0, "bond_A": 2.11, "bader_charge_e": -1.34}}, "mean_anion_shifts_from_fluorite_A": {"tetragonal_along_a": 0.354, "polar_along_c": 0.004, "antipolar_along_c": 0.003}, "mean_stress_in_the_plane_GPa": 4.5}, "gap_eV": {"r²SCAN+rVV10": 3.81, "HSE06": 5.11}}}, "with the layers changing roles": {"motion": "The spacer layers turn polar as the polar ones turn into spacers. Halfway is the Pbcn structure, or the tetragonal one where the antipolar shift vanishes.", "barrier_meV_per_formula_unit": {"r²SCAN+rVV10": 8.0, "r²SCAN": 2.7, "PBEsol": 6.7, "LDA": 14.0, "HSE06": 1.3}, "HSE06_along_the_band": {"about": "The r²SCAN+rVV10 top is image 3, where the start is 0. HSE06 was run on each inner image whose r²SCAN+rVV10 energy over the start is positive and exceeds 80% of HSE06's at that top, and its highest counts as its top. Its own path wasn't relaxed.", "energy_by_image_meV_per_formula_unit": {"1": 0.3, "2": 1.3, "3": 0.6, "4": -4.7, "6": -12.1, "7": -15.4, "22": -7.5, "23": -0.6, "24": 0.2, "25": -0.3}}, "polarisation_uC_per_cm2": {"r²SCAN+rVV10": 42.6, "r²SCAN": 38.7, "PBEsol": 43.7, "LDA": 48.5}, "steepest_slope_as_a_field_there_and_back_MV_per_cm": {"r²SCAN+rVV10": [27.3, 29.0], "r²SCAN": [26.7, 29.7], "PBEsol": [29.3, 32.1], "LDA": [31.0, 34.6]}, "reversed_state's_energy_meV_per_formula_unit": {"r²SCAN+rVV10": -0.2, "r²SCAN": -0.3, "PBEsol": -0.4, "LDA": -0.2}, "antipolar_shift_near_halfway_A": {"r²SCAN+rVV10": 0.28, "r²SCAN": 0.28, "PBEsol": 0.28, "LDA": 0.27}, "r²SCAN+rVV10": {"note": "A structure on the way lies below both polar states, so they're only metastable against it.", "anions'_mean_travel_against_the_cations_A": 0.486, "effective_charge_of_an_anion_over_that_travel_e": -1.87, "images": {"charge_switched_uC_per_cm2": [0.0, 2.0, 5.3, 8.3, 11.9, 15.2, 20.1, 25.2, 30.0, 34.6, 38.7, 41.6, 42.3, 43.6, 45.7, 49.2, 53.6, 58.7, 63.6, 67.3, 69.8, 70.2, 72.2, 76.8, 78.7, 82.2, 85.2], "energy_meV_per_formula_unit": [0.0, 2.5, 6.6, 8.0, 4.7, 0.3, 1.7, 2.6, -4.7, -21.1, -42.1, -58.3, -65.0, -61.1, -48.7, -29.0, -10.6, 0.2, 0.4, -2.4, -3.3, -2.3, 2.1, 6.7, 6.2, 2.7, -0.2], "largest_force_left_eV_per_A": 0.07}}, "top": {"r²SCAN+rVV10": {"a_b_c_A": [5.348, 5.119, 5.025], "angles_deg": [90.4, 88.0, 90.0], "volume_per_cation_site_A3": 34.37, "by_element": {"Ti": {"coordination": 5.4, "bond_A": 1.968, "bader_charge_e": 2.36}, "Hf": {"coordination": 6.3, "bond_A": 2.12, "bader_charge_e": 2.73}, "Zr": {"coordination": 6.4, "bond_A": 2.141, "bader_charge_e": 2.69}, "O": {"coordination": 3.2, "bond_A": 2.12, "bader_charge_e": -1.34}}, "mean_anion_shifts_from_fluorite_A": {"tetragonal_along_a": 0.408, "polar_along_c": 0.198, "antipolar_along_c": 0.27}, "mean_stress_in_the_plane_GPa": 5.0}, "gap_eV": {"r²SCAN+rVV10": 3.48, "HSE06": 4.75}}}, "across the cation planes": {"motion": "The threefold oxygens go on through a plane of cations, by the Pbcm structure. That moves charge the opposite way to the other two routes.", "barrier_meV_per_formula_unit": {"r²SCAN+rVV10": 153.0, "r²SCAN": 176.7, "PBEsol": 153.2, "LDA": 137.1, "HSE06": 195.7}, "polarisation_uC_per_cm2": {"r²SCAN+rVV10": 74.6, "r²SCAN": 77.9, "PBEsol": 73.7, "LDA": 70.8}, "steepest_slope_as_a_field_there_and_back_MV_per_cm": {"r²SCAN+rVV10": [14.6, 14.7], "r²SCAN": [15.8, 15.8], "PBEsol": [15.1, 15.1], "LDA": [14.6, 14.7]}, "reversed_state's_energy_meV_per_formula_unit": {"r²SCAN+rVV10": 0.7, "r²SCAN": 0.5, "PBEsol": 0.5, "LDA": 0.5}, "r²SCAN+rVV10": {"anions'_mean_travel_against_the_cations_A": 0.765, "effective_charge_of_an_anion_over_that_travel_e": -2.08, "images": {"charge_switched_uC_per_cm2": [0.0, 8.7, 19.6, 34.3, 53.4, 74.6, 95.7, 114.7, 129.4, 140.3, 149.1], "energy_meV_per_formula_unit": [0.0, 8.8, 36.1, 81.8, 130.8, 153.0, 131.0, 81.8, 35.9, 9.3, 0.7], "largest_force_left_eV_per_A": 0.04}}, "top": {"r²SCAN+rVV10": {"a_b_c_A": [5.348, 5.119, 4.831], "angles_deg": [90.2, 90.0, 90.0], "volume_per_cation_site_A3": 33.06, "by_element": {"Ti": {"coordination": 5.5, "bond_A": 2.001, "bader_charge_e": 2.34}, "Hf": {"coordination": 6.4, "bond_A": 2.146, "bader_charge_e": 2.72}, "Zr": {"coordination": 6.4, "bond_A": 2.16, "bader_charge_e": 2.68}, "O": {"coordination": 3.1, "bond_A": 2.13, "bader_charge_e": -1.34}}, "mean_anion_shifts_from_fluorite_A": {"tetragonal_along_a": 0.368, "polar_along_c": 0.605, "antipolar_along_c": 0.605}, "mean_stress_in_the_plane_GPa": 10.2}, "gap_eV": {"r²SCAN+rVV10": 3.16, "HSE06": 4.43}}}}, "easiest_uniform_route": {"r²SCAN+rVV10": "with the layers changing roles", "r²SCAN": "with the layers changing roles", "PBEsol": "with the layers changing roles", "LDA": "with the layers changing roles", "HSE06": "with the layers changing roles"}, "lowest_free_path_found": {"search": "PET-MAD relaxed 14 paths, towards 3 reversed states. The one that was kept, by its r²SCAN+rVV10 top, began as the route with the layers changing roles, taken as a moving front. It has 2 high summits in PET-MAD, of which r²SCAN+rVV10 refined 1.", "barrier_meV_per_formula_unit": {"r²SCAN+rVV10": 6.0, "r²SCAN": 1.3, "PBEsol": 4.5, "LDA": 10.8}, "note": "Its rows of oxygen are in step at its top, as at a saddle of uniform reversal, though a single atom can lead the motion there.", "PET-MAD": {"deepest_well_on_the_way_under_both_polar_states_meV_per_formula_unit": 72}, "r²SCAN+rVV10": {"barrier_eV_per_cell": 0.19, "rows_of_oxygen_at_the_top": {"under a fifth of the way": 14, "on their way": 2, "over four fifths of the way": 0}}, "top": {"r²SCAN+rVV10": {"a_b_c_A": [5.348, 5.119, 5.027], "angles_deg": [90.4, 87.8, 90.0], "volume_per_cation_site_A3": 34.38, "by_element": {"Ti": {"coordination": 5.4, "bond_A": 1.966, "bader_charge_e": 2.36}, "Hf": {"coordination": 6.3, "bond_A": 2.12, "bader_charge_e": 2.73}, "Zr": {"coordination": 6.5, "bond_A": 2.143, "bader_charge_e": 2.69}, "O": {"coordination": 3.2, "bond_A": 2.12, "bader_charge_e": -1.34}}, "mean_anion_shifts_from_fluorite_A": {"tetragonal_along_a": 0.408, "polar_along_c": 0.193, "antipolar_along_c": 0.27}, "mean_stress_in_the_plane_GPa": 5.0}, "gap_eV": {"r²SCAN+rVV10": 3.45, "HSE06": 4.73}}}, "changes": {"from": "Hf0.5Zr0.5O2 with Ti on 6.25% of the cation sites, as a (001) film at 0% biaxial strain", "the barrier to uniform reversal with the layers changing roles, in meV per formula unit": "Not compared, as the two cases' bands pass by different structures halfway.", "the barrier to uniform reversal across the cation planes, in meV per formula unit": {"r²SCAN+rVV10": 15.0, "r²SCAN": 24.3, "PBEsol": 12.6, "LDA": 1.0, "HSE06": 26.7, "methods_agree_on_the_sign": "too close to tell"}, "the barrier on the lowest free path found, in meV per formula unit": {"r²SCAN+rVV10": -27.5, "r²SCAN": -33.9, "PBEsol": -25.6, "LDA": -21.1, "methods_agree_on_the_sign": "yes", "note": "The two paths lead to different reversed states, by different routes, which the methods can rank differently. The two paths differ in kind, as only one has its rows in step at its top."}, "the polarisation that reverses by the tetragonal structure, in μC/cm²": {"r²SCAN+rVV10": -10.5, "r²SCAN": -11.3, "PBEsol": -10.2, "LDA": -8.4, "methods_agree_on_the_sign": "yes"}, "the polarisation that reverses across the cation planes, in μC/cm²": {"r²SCAN+rVV10": 6.2, "r²SCAN": 7.2, "PBEsol": 5.8, "LDA": 3.8, "methods_agree_on_the_sign": "yes"}}, "r²SCAN+rVV10_structure_at_the_top_with_the_layers_changing_roles": {"cell_A": [[10.695, 0.0, 0.0], [0.0, 10.238, 0.0], [0.355, -0.074, 10.043]], "fractional_positions": {"Ti": "0.0260 0.9874 0.0109; 0.2212 0.5065 0.2685", "Hf": "0.0176 0.0088 0.4996; 0.9756 0.2368 0.7542; 0.0101 0.4940 0.5116; 0.9832 0.7381 0.2549; 0.2669 0.2397 0.5010; 0.2630 0.7504 0.5041; 0.4917 0.2465 0.2498; 0.4736 0.2402 0.7561; 0.5217 0.5124 0.9968; 0.5197 0.4924 0.5113; 0.4833 0.7378 0.2522; 0.7228 0.0132 0.7535; 0.7655 0.2581 0.0111; 0.7686 0.2390 0.4971; 0.7684 0.7465 0.0009", "Zr": "0.9898 0.2352 0.2415; 0.0217 0.5086 0.0014; 0.9875 0.7445 0.7475; 0.2384 0.0100 0.2461; 0.2260 0.0115 0.7584; 0.2642 0.2693 0.0228; 0.2358 0.5103 0.7425; 0.2696 0.7374 0.0017; 0.5098 0.9938 0.0149; 0.5159 0.0097 0.4963; 0.4842 0.7413 0.7421; 0.7413 0.0084 0.2410; 0.7342 0.5117 0.2532; 0.7390 0.5114 0.7463; 0.7636 0.7573 0.5097", "O": "0.1427 0.1383 0.1231; 0.1163 0.1438 0.3777; 0.1353 0.1477 0.6311; 0.0680 0.1082 0.8748; 0.0856 0.3968 0.1673; 0.1842 0.4071 0.4276; 0.0699 0.4055 0.6815; 0.1851 0.4106 0.9180; 0.1477 0.6356 0.1338; 0.0895 0.6220 0.3742; 0.1370 0.6413 0.6219; 0.1144 0.6475 0.8770; 0.0735 0.9026 0.1758; 0.1822 0.9047 0.4181; 0.0724 0.9046 0.6659; 0.1839 0.9066 0.9343; 0.3922 0.1249 0.1237; 0.3653 0.1085 0.3733; 0.3846 0.1074 0.6256; 0.3231 0.1414 0.8718; 0.3260 0.3676 0.1921; 0.4348 0.3403 0.4260; 0.3242 0.3498 0.6659; 0.4348 0.3505 0.9306; 0.4027 0.6232 0.1123; 0.3324 0.6224 0.3559; 0.3876 0.6112 0.6121; 0.3645 0.6079 0.8674; 0.3336 0.8576 0.1650; 0.4319 0.8422 0.4288; 0.3171 0.8443 0.6788; 0.4307 0.8471 0.9152; 0.6423 0.1406 0.1200; 0.6161 0.1450 0.3710; 0.6354 0.1465 0.6240; 0.5742 0.1162 0.8680; 0.5799 0.4019 0.1652; 0.6845 0.4025 0.4270; 0.5711 0.4054 0.6845; 0.6878 0.4110 0.9216; 0.6454 0.6432 0.1236; 0.5897 0.6239 0.3705; 0.6394 0.6371 0.6196; 0.6140 0.6466 0.8712; 0.5756 0.9033 0.1821; 0.6846 0.9107 0.4202; 0.5746 0.9012 0.6637; 0.6849 0.9074 0.9301; 0.8966 0.1036 0.1082; 0.8667 0.1076 0.3669; 0.8857 0.1072 0.6196; 0.8206 0.1457 0.8569; 0.8296 0.3451 0.1808; 0.9346 0.3417 0.4185; 0.8277 0.3523 0.6618; 0.9365 0.3480 0.9283; 0.8942 0.6080 0.1256; 0.8430 0.6246 0.3734; 0.8896 0.6148 0.6222; 0.8644 0.6168 0.8734; 0.8245 0.8416 0.1747; 0.9344 0.8476 0.4272; 0.8212 0.8484 0.6839; 0.9374 0.8566 0.9292"}}, "notes_on_the_results": {"doubts": ["In r²SCAN+rVV10 the band by the tetragonal structure falls into another phase, and has its top between two forms of that, so its top (31.3 meV per formula unit) isn't counted as this route's barrier, and nor are the other methods'.", "In r²SCAN+rVV10 the band with the layers changing roles passes through a structure 65 meV per formula unit below both polar states. The barrier that is given counts from the start, and the climb out of that structure is larger.", "In PET-MAD the free path passes through a structure 72 meV per formula unit below both polar states. The barrier that is given counts from the start, and the climb out of that structure is larger.", "The structure found as the free path's top lies no higher than an end of its path in HSE06 (-1.6 meV per formula unit), so it's no top there, and isn't given as a barrier."]}, "run_times": ["tighter r²SCAN+rVV10 relaxations of the phases in our DFT code, 5 runs (96 atoms): 65 to 154 s each on 8 vCPUs (AMD EPYC, AMD EPYC 9755, Intel Xeon).", "one route's r²SCAN+rVV10 relaxations and elastic bands in our DFT code, with starts and steps from PET-MAD, 3 runs (96 atoms): 670 to 6,844 s each on 8 vCPUs (Intel Xeon).", "a search for paths with PET-MAD, and its r²SCAN+rVV10 saddles in our DFT code, 2 runs (96 atoms): 1,347 to 3,209 s each on 16 vCPUs (Intel Xeon).", "r²SCAN+rVV10 single points in our DFT code, with a search for lower electronic states and Bader charges (96 atoms): 1,477 s on 8 vCPUs (AMD EPYC).", "the phases, bands and saddle relaxed again in r²SCAN, in our DFT code, with steps from PET-MAD (96 atoms): 3,806 s on 8 vCPUs (Intel Xeon).", "tighter r²SCAN relaxations of the phases in our DFT code (96 atoms): 681 s on 8 vCPUs (Intel Xeon).", "r²SCAN single points in our DFT code, with a search for lower electronic states (96 atoms): 1,135 s on 8 vCPUs (Intel Xeon).", "the phases, bands and saddle relaxed again in PBEsol, in our DFT code, with steps from PET-MAD (96 atoms): 2,672 s on 8 vCPUs (Intel Xeon).", "tighter PBEsol relaxations of the phases in our DFT code (96 atoms): 223 s on 8 vCPUs (Intel Xeon).", "PBEsol single points in our DFT code, with a search for lower electronic states (96 atoms): 142 s on 8 vCPUs (AMD EPYC).", "the phases, bands and saddle relaxed again in LDA, in our DFT code, with steps from PET-MAD (96 atoms): 2,125 s on 8 vCPUs (AMD EPYC).", "tighter LDA relaxations of the phases in our DFT code (96 atoms): 570 s on 8 vCPUs (Intel Xeon).", "LDA single points in our DFT code, with a search for lower electronic states (96 atoms): 246 s on 8 vCPUs (AMD EPYC).", "HSE06 single points in our DFT code, with a search for lower electronic states (96 atoms): 3,475 s on 16 vCPUs (Intel Xeon).", "r²SCAN+rVV10 single points in our DFT code, with a search for lower electronic states and Berry phases (96 atoms): 4,730 s on 8 vCPUs (Intel Xeon).", "r²SCAN single points in our DFT code, with a search for lower electronic states and Berry phases (96 atoms): 10,666 s on 8 vCPUs (Intel Xeon).", "PBEsol single points in our DFT code, with a search for lower electronic states and Berry phases (96 atoms): 1,219 s on 8 vCPUs (AMD EPYC).", "LDA single points in our DFT code, with a search for lower electronic states and Berry phases (96 atoms): 920 s on 8 vCPUs (Intel Xeon).", "HSE06 single points in our DFT code, with a search for lower electronic states (96 atoms): 89 s on one H100."]}